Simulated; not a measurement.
{"formula": "K2MnZr2S6", "space_group": "C2/m", "property": "band gap", "method": {"name": "HSE06, without phonons or spin–orbit coupling", "program": "dft", "known_error": "In our tests on eight chalcogenides of divalent manganese, HSE06 missed the measured gap by 0.3 eV on average, and was about 1 eV too narrow in the one oxide."}, "notes": ["Whether the gap is direct is judged in the zone of the magnetic cell, which is twice as large as the crystal's primitive cell and folds its bands.", "The remaining notes are on the crystal's structure and ground state.", "r²SCAN+rVV10 can choose the wrong magnetic order, or give one to a crystal that really has none."], "values": {"band_gap_eV": 2.14, "gap_type": "direct", "least_direct_gap_eV": 2.14}, "structure": {"cell": {"a": 6.459, "b": 11.199, "c": 7.702, "beta": 105.88}, "sites": [["K", "4g", 0, 0.1642, 0], ["Mn", "2c", 0, 0, 0.5], ["Zr", "4h", 0, 0.3333, 0.5], ["S", "4i", 0.276, 0, 0.3071], ["S", "8j", 0.2324, 0.1689, 0.6929]], "relaxed_in": "r²SCAN+rVV10", "starting_structure": "a calculated one from the Alexandria database"}, "ground_state": {"method": "r²SCAN+rVV10", "program": "dft", "energy_above_hull_meV_per_atom": 0, "band_gap_eV": 1.29, "magnetic_order": "antiferromagnetic"}, "run_times": {"this_property": ["HSE06 single point with band energies (22 atoms, 18 k-points, bands at 9 k-points, spin-polarised): 53 s on 32 vCPUs (Intel Xeon)."]}}